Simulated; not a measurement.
{"formula": "LaZnAsO", "space_group": "P4/nmm", "property": "Seebeck coefficient against doping and temperature", "of": {"carriers": "holes"}, "method": {"name": "Boltzmann equation at a constant relaxation time, on HSE06's bands with spin–orbit coupling, as our own script fitted them to its levels and r²SCAN's", "program": "The DFT code and BoltzTraP2 26.3.1", "known_error": "In our tests on 16 doped crystals with gaps under 1 eV in r²SCAN, it missed 66 measured coefficients by 20 μV/K in the median, and nine in ten by under 70. Our checks add no k-points between the lines that a note describes, so a value can occasionally be off by several times what they show, above all where many bands cross near an edge, as in a supercell."}, "notes": ["Each mass is that of one parabolic band with as many holes and the same conductivity or Seebeck coefficient.", "The values without an axis are for grains of all orientations side by side.", "While one sign of carrier conducts, the coefficient depends on how the relaxation time changes with energy, and not on its length. The second set of values has scattering in proportion to the density of states, which in doped crystals missed measurements by more, nearly always falling short, and sometimes had the wrong sign.", "Doping only moves the Fermi level in the static crystal's bands, which is crude at 10²¹ per cm³. Phonon drag and polarons are left out, and whether the crystal can be so doped or so heated isn't calculated."], "structure": {"origin_choice": 2, "cell": {"a": 4.09, "c": 9.109}, "sites": [["La", "2c", 0.25, 0.25, 0.3662], ["Zn", "2a", 0.75, 0.25, 0], ["As", "2c", 0.25, 0.25, 0.8314], ["O", "2b", 0.75, 0.25, 0.5]], "relaxed_in": "r²SCAN", "starting_structure": "a calculated one from the Materials Project"}, "values": {"net_doping_per_cm3": [1e+18, 1e+19, 1e+20, 1e+21], "seebeck_coefficient_microvolt_per_K": {"300 K": [448, 262, 130, 43], "600 K": [590, 394, 217, 78], "900 K": [657, 462, 272, 107]}, "seebeck_coefficient_with_scattering_by_density_of_states_microvolt_per_K": {"300 K": [358, 170, 53, 28], "600 K": [482, 288, 128, 54], "900 K": [554, 368, 189, 75]}, "seebeck_coefficient_by_axis_microvolt_per_K": {"a": {"300 K": [449, 263, 131, 44], "600 K": [592, 396, 218, 80], "900 K": [659, 464, 274, 108]}, "c": {"300 K": [437, 249, 111, 12], "600 K": [559, 364, 185, 32], "900 K": [614, 420, 229, 62]}}, "conductivity_over_relaxation_time_1e18_per_ohm_m_s": {"300 K": [0.057, 0.55, 4.7, 41], "600 K": [0.048, 0.47, 4.5, 40], "900 K": [0.044, 0.44, 4.3, 39]}, "conductivity_over_relaxation_time_by_axis_1e18_per_ohm_m_s": {"a": {"300 K": [0.079, 0.77, 6.7, 59], "600 K": [0.068, 0.67, 6.4, 58], "900 K": [0.063, 0.63, 6.2, 57]}, "c": {"300 K": [0.011, 0.1, 0.8, 4.0], "600 K": [0.0077, 0.076, 0.67, 3.6], "900 K": [0.006, 0.059, 0.55, 3.3]}}, "undoped_seebeck_coefficient_microvolt_per_K": {"600 K": -383, "900 K": -250}, "undoped_seebeck_coefficient_with_scattering_by_density_of_states_microvolt_per_K": {"600 K": -884, "900 K": -621}, "undoped_seebeck_coefficient_by_axis_microvolt_per_K": {"a": {"600 K": -368, "900 K": -238}, "c": {"600 K": -584, "900 K": -419}}, "undoped_conductivity_over_relaxation_time_1e18_per_ohm_m_s": {"600 K": 3.2e-05, "900 K": 0.0031}, "undoped_conductivity_over_relaxation_time_by_axis_1e18_per_ohm_m_s": {"a": {"600 K": 4.4e-05, "900 K": 0.0044}, "c": {"600 K": 6.9e-06, "900 K": 0.00062}}, "undoped_carriers_of_each_sign_per_cm3": {"600 K": 210000000000000.0, "900 K": 2.3e+16}, "fermi_level_below_the_valence_band_top_eV": {"300 K": [-0.06, 0.0, 0.09, 0.3], "600 K": [-0.2, -0.08, 0.06, 0.29], "900 K": [-0.37, -0.19, 0.0, 0.28]}, "conductivity_mass_in_electron_masses": {"300 K": [0.5, 0.52, 0.59, 0.69], "600 K": [0.59, 0.6, 0.63, 0.71], "900 K": [0.64, 0.64, 0.66, 0.73]}, "seebeck_mass_in_electron_masses": {"300 K": [0.71, 0.75, 1.1, 1.4], "600 K": [1.1, 1.1, 1.2, 1.4], "900 K": [1.2, 1.2, 1.3, 1.3]}, "highest_power_factor_over_relaxation_time_1e10_W_per_m_K2_s": {"300 K": 9.2, "600 K": 28, "900 K": 48}, "doping_at_that_power_factor_per_cm3": {"300 K": 3e+20, "600 K": 4e+20, "900 K": 6e+20}, "seebeck_coefficient_at_that_power_factor_microvolt_per_K": {"300 K": 83, "600 K": 122, "900 K": 145}, "with_a_coefficient_of_at_least_100_microvolt_per_K": {"highest_power_factor_over_relaxation_time_1e10_W_per_m_K2_s": {"300 K": 8.9}, "doping_at_that_power_factor_per_cm3": {"300 K": 2e+20}, "seebeck_coefficient_at_that_power_factor_microvolt_per_K": {"300 K": 101}}, "gap_of_these_bands_eV": 1.21}, "ground_state": {"method": "r²SCAN", "program": "dft", "energy_above_hull_meV_per_atom": 0, "magnetic_order": "none"}, "notes_on_the_results": {"notes": ["The bands are r²SCAN's, corrected by a fit to HSE06's own levels at 46 k-points. Near the edges the fit misses a point that is left out of it by about 4 meV, on average.", "The bands have a gap of 1.21 eV, against a gap of 0.78 eV in r²SCAN with spin–orbit coupling. HSE06 places f bands only roughly, so these results would be unreliable if the narrow f bands of La lay near a band edge, which this calculation doesn't tell.", "Within 0.3 eV of their top, the valence bands have maxima at Γ (one valley) and at Γ (one valley, 0.17 eV lower).", "The sums count the calculated bands' states within 1.2 eV of the band edges, with BoltzTraP2's limit on the Fermi function's argument (fd._FD_XMAX) set to 60. For the second set, our script finds the mean squared velocity at each energy in bins of 0.005 meV, on up to eight randomly shifted k-meshes.", "BoltzTraP2 interpolated the bands from 533 k-points that symmetry leaves distinct, and misses further points near the edges by about 1 meV. The crystal's lattice planes lie up to 9.1 Å apart, so each k-point near a band edge was put on a line of 16 across the zone, at right angles to those planes. As a check, the sums were repeated with lines of half as many, and with a Fourier series that is smoother from one line to the next, each time with other random shifts. That changes the given tables of Seebeck coefficients and conductivities by 1% or less, with a coefficient's size taken as at least 86 μV/K and at most 500.", "The undoped values hang on the gap, and the coefficient above all on the assumption that electrons and holes have the same relaxation time. At 600 and 900 K they hold only for a perfect crystal, since a real one's defects can outnumber so few carriers. At 300 K so few carriers cross the gap that they aren't given.", "The highest power factor is sought among the dopings of 10¹⁷ to 10²¹ per cm³ that give the coefficient the carriers' own sign, and leave the Fermi level within 0.5 eV of the gap. At 300 K its coefficient is under 100 μV/K in size, so the carriers' own conduction of heat would leave a poor thermoelectric.", "The remaining notes are on the crystal's structure and ground state.", "At its size, the gap in r²SCAN is typically 20 to 40% too narrow, by our tests, and can be under half the real one."]}, "run_times": {"this_property": ["r²SCAN+SOC single point with band energies, 3 runs (8 atoms, 128 k-points): from 14 s (bands at 40 k-points) to 19 s (bands at 98 k-points) on 16 vCPUs (AMD EPYC), summing to 51 s.", "r²SCAN+SOC single point with band energies, 3 runs (8 atoms, 128 k-points): from 17 s (bands at 3 k-points) to 19 s (bands at 5 k-points) on 4 vCPUs (AMD EPYC), summing to 54 s.", "Gaussian-process model of a hybrid's correction to the bands, 3 runs: 1 s each on 4 vCPUs, summing to 3 s.", "HSE06+SOC single point with band energies, 2 runs (8 atoms, 32 k-points, light settings): 61 s (bands at 16 k-points) and 64 s (bands at 20 k-points) on 16 vCPUs (AMD EPYC).", "r²SCAN+SOC single point with band energies, 3 runs (8 atoms, 128 k-points, bands at 116 k-points): 36 to 37 s each on 16 vCPUs (Intel Xeon), summing to 1.8 min.", "BoltzTraP2, band interpolation and Boltzmann transport, 3 runs (8 atoms, 6 bands): from 14 s to 20 s (both of those: 533 irreducible k-points) on 4 vCPUs (AMD EPYC), summing to 51 s.", "BoltzTraP2, band interpolation and search for valleys (8 atoms, 6 bands, 191 irreducible k-points): 9 s on 4 vCPUs (AMD EPYC).", "Together these used 84 vCPU-minutes."]}}